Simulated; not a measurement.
{"formula": "C4H6N4", "space_group": "C2/c", "property": "refractive index and optical absorption", "method": {"name": "r²SCAN+rVV10 by independent particles, moved to HSE06's gap, without excitons, local fields, phonons or spin–orbit coupling", "program": "dft", "known_error": "In our tests on three crystals of molecules or rare-gas atoms the refractive index was 6 to 9% too high, partly because their relaxed cells are denser than the measured ones."}, "notes": ["Local fields, which are strong in a molecule or a molecular ion, would lower the index most along its bonds, and can halve the birefringence.", "The onsets rest on HSE06's gap, which is too narrow in such crystals, and leave out excitons, which lower a real edge and so take back much of that error, or reverse it. In our two tests, that gap lay 0.3 and 0.4 eV above the measured edge of absorption.", "Coordinates of k are in the reciprocal axes of the conventional cell.", "The remaining notes are on the crystal's structure and ground state.", "In a crystal of molecules, the gap in r²SCAN+rVV10 was typically 35 to 45% narrower than by G₀W₀ in our tests."], "values": {"refractive_index_at_long_wavelengths": 1.83, "electronic_permittivity": 3.36, "refractive_index_at_589_nm": 1.9, "refractive_index_at_589_nm_by_polarisation": {"at 14° from a": 1.55, "along b": 1.95, "at 28° from c": 2.15}, "birefringence_at_long_wavelengths": 0.529, "birefringence_at_589_nm": 0.599, "abbe_number": 15, "onset_of_direct_absorption_at_1_per_μm_eV": 3.34, "onset_above_band_gap_eV": 0.21, "onset_of_direct_absorption_at_10_per_μm_eV": 3.66, "direct_absorption_at_589_nm_per_μm": 0, "efficiency_of_an_ideal_solar_cell_0.5_μm_thick_by_direct_absorption_percent": 2.0}, "structure": {"cell": {"a": 7.491, "b": 14.616, "c": 8.874, "beta": 103.96}, "sites": [["C", "8f", 0.0336, 0.2123, 0.3282], ["C", "8f", 0.0511, 0.4617, 0.8243], ["C", "8f", 0.064, 0.1269, 0.4054], ["C", "8f", 0.1035, 0.3763, 0.8975], ["H", "8f", 0.062, 0.2756, 0.3931], ["H", "8f", 0.0942, 0.4748, 0.3854], ["H", "8f", 0.0964, 0.0639, 0.6102], ["H", "8f", 0.1031, 0.1798, 0.6186], ["H", "8f", 0.2235, 0.0688, 0.9134], ["H", "8f", 0.2279, 0.1854, 0.9144], ["N", "8f", 0.0313, 0.0485, 0.3279], ["N", "8f", 0.0523, 0.2978, 0.8239], ["N", "8f", 0.1324, 0.1229, 0.5634], ["N", "8f", 0.2031, 0.3737, 0.0485]], "relaxed_in": "r²SCAN+rVV10", "starting_structure": "a measured one from the Crystallography Open Database"}, "ground_state": {"method": "r²SCAN+rVV10", "program": "dft", "energy_above_hull_meV_per_atom": 179, "magnetic_order": "none"}, "notes_on_the_results": {"notes": ["Every transition is moved up by 0.87 eV, which makes the least direct gap 3.15 eV, as in HSE06. The band gap in HSE06 is 3.13 eV, and without phonons nothing is absorbed between the two.", "The transition across r²SCAN+rVV10's least direct gap, at a point near k = (0, 0.34, 0), is forbidden or nearly so: its Kane energy 2|p|²/m is under 0.01 eV. The first transition at that point whose mean Kane energy is 1 eV or more lies 2.19 eV higher.", "Some polarisation reaches 1 per μm at 3.33 eV, and at 3.44 eV all of them do, a spread of 0.11 eV. The first polarisation lies along b and the last nearly perpendicular to the bc plane, 90° apart.", "Up to 10 eV, the mean ε₂, smoothed by 0.1 eV, has peaks of 2.3 at 3.8 eV, 6.3 at 5.4 eV, 1.8 at 6.5 eV and 3.0 at 8.0 eV.", "Sunlight (AM1.5G) offers 1.2 mA/cm² above the band gap of 3.13 eV, of which a film 500 nm thick on a mirror, with no reflection at its front, absorbs 0.8. With only the radiative loss of a perfect absorber with that gap, a film's efficiency would be 2.0%.", "The remaining notes are on the crystal's structure and ground state.", "Its volume ends 6% smaller than in the measured structure from which it began. The calculation leaves out thermal and zero-point expansion."]}, "run_times": {"this_property": ["HSE06 single point with band energies (56 atoms, 3×3×3 k-mesh, bands at 7 k-points): 54 s on 16 vCPUs (Intel Xeon).", "r²SCAN+rVV10 single point with independent-particle optics (56 atoms, 45 k-points, 207 bands, k·p interpolation between the k-points): 91 s on 16 vCPUs (Intel Xeon).", "r²SCAN+rVV10 single point with independent-particle optics (56 atoms, 45 k-points, 1 k-point for the optics, 70 empty bands): 30 s on 16 vCPUs (Intel Xeon).", "Together these used 47 vCPU-minutes."]}}